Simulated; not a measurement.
{"formula": "NaLiCO3", "space_group": "P1", "property": "surface energy and band edges", "of": {"face": "(0 1 1)", "terminations": ["Li, with Li2O at 0.29 Å beneath it as cut", "Na, with O at 0.32 Å beneath it as cut"]}, "method": {"name": "r²SCAN on a slab, with HSE06 for the band edges that are marked so", "program": "dft", "known_error": "In our tests on ten faces, ionisation energies were on average 0.4 eV off in HSE06 and 0.8 in r²SCAN, and up to 1.1 and 1.7 too low (MgO), and seven faces' affinities 0.3 and 0.4 eV off on average, and up to 0.9 and 1.2; the surface energy is untested."}, "notes": ["The band edges are the crystal's own, and leave out the face's states in the gap, which either side may hold.", "The cut breaks 12.8 Na–O (2.32 to 2.89 Å) and 8.6 Li–O (1.91 to 2.02 Å) bonds per nm², for the two new faces together.", "The slab's two sides differ, so its energy and stress are their means, and any pair of numbers is in the order of the terminations.", "The slab is bare and stoichiometric. A learned potential (PET-OMat) chose its cut and starting positions, from which r²SCAN relaxed it, with its middle held. A reconstruction may have been missed.", "The remaining notes are on the crystal's structure and ground state.", "The gap in r²SCAN is typically 20 to 30% too narrow, by our tests."], "caution": "Some of these results are doubtful; see the notes after them.", "structure": {"cell": {"a": 3.28, "b": 14.233, "c": 14.248, "alpha": 60.1, "beta": 87.51, "gamma": 87.7}, "sites": [["Na", "1a", 0, 0, 0], ["Na", "1a", -0.0028, 0.0246, 0.6874], ["Na", "1a", 0.0163, 0.7044, 0.3612], ["Na", "1a", 0.0515, 0.6381, 0.0662], ["Na", "1a", 0.072, 0.6745, 0.6754], ["Na", "1a", 0.0747, 0.3142, 0.7146], ["Na", "1a", 0.1143, 0.3248, 0.3518], ["Na", "1a", 0.9572, 0.9942, 0.3861], ["Na", "1a", 0.9935, 0.3556, 0.0355], ["Li", "1a", 0.473, 0.1959, 0.2411], ["Li", "1a", 0.4904, 0.9235, 0.2281], ["Li", "1a", 0.5091, 0.2238, 0.9325], ["Li", "1a", 0.5074, 0.8663, 0.9154], ["Li", "1a", 0.5328, 0.8796, 0.6308], ["Li", "1a", 0.5483, 0.549, 0.584], ["Li", "1a", 0.548, 0.5714, 0.9091], ["Li", "1a", 0.5634, 0.553, 0.2842], ["Li", "1a", 0.6031, 0.268, 0.555], ["C", "1a", 0.0331, 0.7655, 0.8228], ["C", "1a", 0.068, 0.4608, 0.4772], ["C", "1a", 0.5176, 0.7951, 0.4723], ["C", "1a", 0.5227, 0.7809, 0.1427], ["C", "1a", 0.5287, 0.1102, 0.7995], ["C", "1a", 0.5251, 0.1155, 0.4754], ["C", "1a", 0.5451, 0.4476, 0.8085], ["C", "1a", 0.5481, 0.4386, 0.1551], ["C", "1a", 0.9897, 0.1171, 0.1272], ["O", "1a", 0.0251, 0.7958, 0.8943], ["O", "1a", 0.0236, 0.8368, 0.7212], ["O", "1a", 0.0508, 0.6639, 0.8519], ["O", "1a", 0.0469, 0.5316, 0.3757], ["O", "1a", 0.0592, 0.4911, 0.5489], ["O", "1a", 0.0979, 0.3589, 0.5078], ["O", "1a", 0.4277, 0.1097, 0.392], ["O", "1a", 0.4383, 0.3474, 0.1663], ["O", "1a", 0.4728, 0.8807, 0.3792], ["O", "1a", 0.4683, 0.0174, 0.8081], ["O", "1a", 0.4773, 0.7007, 0.4833], ["O", "1a", 0.4912, 0.1218, 0.8832], ["O", "1a", 0.5123, 0.44, 0.9024], ["O", "1a", 0.5107, 0.8671, 0.0491], ["O", "1a", 0.528, 0.6869, 0.1503], ["O", "1a", 0.5291, 0.7887, 0.2289], ["O", "1a", 0.5236, 0.03, 0.5692], ["O", "1a", 0.5425, 0.3616, 0.8002], ["O", "1a", 0.58, 0.5413, 0.7227], ["O", "1a", 0.5887, 0.5213, 0.0599], ["O", "1a", 0.6042, 0.8043, 0.5547], ["O", "1a", 0.616, 0.4464, 0.2392], ["O", "1a", 0.6278, 0.1916, 0.7066], ["O", "1a", 0.6234, 0.2067, 0.465], ["O", "1a", 0.9899, 0.1479, 0.1985], ["O", "1a", 0.9859, 0.0153, 0.1578], ["O", "1a", 0.9933, 0.189, 0.0257]], "relaxed_in": "r²SCAN", "starting_structure": "a measured one from the Crystallography Open Database", "slab": {"atoms": 108, "thickness_A": 24.6, "surface_cell": {"a": 3.28, "b": 14.26, "gamma": 90.2}}}, "values": {"mean_surface_energy_J_per_m2": 0.67, "ionisation_energy_eV": [5.81, 5.07], "electron_affinity_eV": [0.43, -0.31], "ionisation_energy_hse06_eV": [6.75, 6.01], "electron_affinity_hse06_eV": [0.11, -0.64], "filled_surface_states_above_valence_top_eV": 0.47, "mean_tensile_surface_stress_averaged_over_directions_N_per_m": 0.8, "outer_atoms_move_out_from_slab_middle_A": [{"Li": -0.48}, {"Na": -0.24}]}, "ground_state": {"method": "r²SCAN", "program": "dft", "energy_above_hull_meV_per_atom": 0, "magnetic_order": "none"}, "notes_on_the_results": {"notes": ["Relaxing moves O atoms by up to 1.1 Å, so the values are of a face that has rearranged, and may no longer end as it was cut.", "The slab's lowest empty level lies 0.8 eV below the crystal's conduction band. It isn't counted as a state of the face, since it is bound by under 0.7 eV, if at all, and so probably spreads into the vacuum.", "Another cut of this face gives 0.62 J/m², as the mean of its two sides."]}, "run_times": {"this_property": ["The learned potential PET-OMat, first guess at the structure, which DFT may not use (54 atoms): 29 s on 4 vCPUs (Intel Xeon).", "The learned potential PET-OMat, screening and relaxations of candidate slabs, 4 runs: from 6.4 min (at most 128 atoms, 1 face) to 18 min (at most 128 atoms, 6 faces) on 16 vCPUs (AMD EPYC), summing to 48 min.", "r²SCAN single point, 27 runs: from 6 s (54 atoms, 4 k-points, cell with vacuum) to 59 s (108 atoms, 14 k-points, cell with vacuum) on 16 vCPUs, summing to 14 min.", "r²SCAN relaxation in a fixed cell, 12 runs (10 k-points, cell with vacuum): from 26 s (54 atoms, 6 steps) to 67 s (108 atoms, 7 steps) on 16 vCPUs (AMD EPYC), summing to 9.1 min.", "r²SCAN single point with band energies, 8 runs: from 11 s (54 atoms, 16 k-points, bands at 1 k-point) to 2.2 min (108 atoms, 14 k-points, bands at 29 k-points, cell with vacuum) on 16 vCPUs, summing to 12 min.", "HSE06 single point with band energies (54 atoms, 16 k-points, bands at 1 k-point): 44 s on 32 vCPUs (AMD EPYC).", "HSE06 single point, 6 runs (54 atoms, 4 k-points, cell with vacuum): 37 to 76 s each on 16 vCPUs, summing to 5.0 min.", "Together these used 24 vCPU-hours.", "These runs were for 6 cuts of its faces together."]}}